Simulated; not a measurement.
{"series": "Ni in place of Si at the dislocations of 4H-SiC", "what_changes": "the dislocation", "about": "These values are gathered from the members' own records, and the series may have further members that aren't given here. A pair of members is compared in the methods that have both. The methods disagree on it if two put it in opposite orders, each by more than any stated margin, and it's otherwise too close to tell if one is within that margin. Signs are counted likewise. A percentage is null where the mean size is within the margin. Agreement between methods doesn't show that they're right.", "quantities": [{"quantity": "the binding energy at the best place found, with the Fermi level at mid-gap unless a note says otherwise, in eV (positive for attraction)", "methods_and_checks": ["Plane-wave PAW DFT, on periodic arrays of dislocations 1 to 4 nm apart. r²SCAN relaxed the structures, and the other methods are single points. This kind of calculation missed its small check against measurements. In Si, r²SCAN binds neutral O 44% and neutral B 90% more strongly than measured, and neutral Au 53% more weakly, though measurements average over sites. A weaker check of sites, mostly against images of nitride alloys, passed with 9 of 10: in eight cases in GaN, AlN and diamond (four from one experiment) r²SCAN puts the solute on the observed side of the core, as its size alone would, and in GaN it picks the dislocation that gathers more Al, but not the one that gathers more Mg. Binding energies in other hosts, and the charge levels, are unchecked."], "members": [{"member": "basal 30° Shockley partial (C core)", "note": "Its charge is −1 at the core and −1 in the perfect crystal.", "r²SCAN": 1.27, "HSE06": 1.26, "dielectric-dependent r²SCAN hybrid": 1.18}, {"member": "basal 30° Shockley partial (Si core)", "note": "Its charge is 0 at the core and −1 in the perfect crystal.", "r²SCAN": 1.66, "HSE06": 1.59, "dielectric-dependent r²SCAN hybrid": 1.45}, {"member": "basal 90° Shockley partial (C core; double period)", "note": "Its charge is −1 at the core and −1 in the perfect crystal.", "r²SCAN": 1.16, "HSE06": 1.16, "dielectric-dependent r²SCAN hybrid": 1.09}, {"member": "basal 90° Shockley partial (C core; single period)", "note": "Its charge is 0 at the core and −1 in the perfect crystal.", "r²SCAN": 0.86, "HSE06": 0.79, "dielectric-dependent r²SCAN hybrid": 0.72}, {"member": "basal 90° Shockley partial (Si core; double period)", "note": "Its charge is −1 at the core and −1 in the perfect crystal.", "r²SCAN": 1.95, "HSE06": 1.94, "dielectric-dependent r²SCAN hybrid": 1.87}, {"member": "basal 90° Shockley partial (Si core; single period)", "note": "Its charge is −1 at the core and −1 in the perfect crystal.", "r²SCAN": 2.16, "HSE06": 2.17, "dielectric-dependent r²SCAN hybrid": 2.09}, {"member": "Frank partial of vacancy type (C core)", "note": "Its charge is 0 at the core and −1 in the perfect crystal. Its record lists doubts.", "r²SCAN": 2.07, "HSE06": 2.01, "dielectric-dependent r²SCAN hybrid": 2.09}, {"member": "Frank partial of vacancy type (Si core)", "note": "Its charge is −1 at the core and −1 in the perfect crystal. Its record lists doubts.", "r²SCAN": 2.22, "HSE06": 2.35, "dielectric-dependent r²SCAN hybrid": 2.26}, {"member": "threading edge (a-type) dislocation", "note": "Its charge is −1 at the core and −1 in the perfect crystal. In r²SCAN the clean cell would itself take up charge at that Fermi level, so the neutral line isn't the true reference there. Its record lists other doubts.", "r²SCAN": 2.53, "HSE06": 2.34, "dielectric-dependent r²SCAN hybrid": 2.41}], "agreement": {"margin": 0.03, "all methods": {"on_each_member's_sign": {"agree": 9, "disagree": 0}, "on_each_pair's_order": {"agree": 34, "disagree": 0, "too_close_to_tell": 2}}, "HSE06 against r²SCAN": {"on_each_member's_sign": {"agree": 9, "disagree": 0}, "on_each_pair's_order": {"agree": 35, "disagree": 0, "too_close_to_tell": 1}, "mean_difference": -0.03, "mean_absolute_difference_as_percent_of_the_mean_size": 3.5, "mean_absolute_difference_in_changes_between_members_as_percent_of_their_mean_size": 14.2}, "dielectric-dependent r²SCAN hybrid against r²SCAN": {"on_each_member's_sign": {"agree": 9, "disagree": 0}, "on_each_pair's_order": {"agree": 35, "disagree": 0, "too_close_to_tell": 1}, "mean_difference": -0.08, "mean_absolute_difference_as_percent_of_the_mean_size": 5.3, "mean_absolute_difference_in_changes_between_members_as_percent_of_their_mean_size": 13.3}}}]}